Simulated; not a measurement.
{"formula": "C2H4N12", "space_group": "P2_1/c", "property": "band gap", "method": {"name": "HSE06, without phonons or spin–orbit coupling, but for the values that name the coupling", "program": "dft", "known_error": ""}, "notes": ["Coordinates of k are in the reciprocal axes of the conventional cell."], "values": {"band_gap_eV": 3.15, "gap_type": "direct", "valence_top_at": "zone-boundary point k = (0.5, 0, −1)", "conduction_bottom_at": "zone-boundary point k = (0.5, 0, −1)", "least_direct_gap_eV": 3.15, "band_gap_with_spin_orbit_eV": 3.15}, "structure": {"cell": {"a": 6.352, "b": 5.583, "c": 12.407, "beta": 121.6}, "sites": [["C", "4e", 0.1602, 0.2495, 0.0848], ["H", "4e", 0.0687, 0.027, 0.789], ["H", "4e", 0.2731, 0.2488, 0.3519], ["N", "4e", 0.0161, 0.0475, 0.0499], ["N", "4e", 0.1275, 0.1831, 0.7699], ["N", "4e", 0.2088, 0.1282, 0.6893], ["N", "4e", 0.2712, 0.1398, 0.5332], ["N", "4e", 0.3496, 0.5585, 0.2024], ["N", "4e", 0.3847, 0.549, 0.1074]], "relaxed_in": "r²SCAN+rVV10", "starting_structure": "a measured one from the Crystallography Open Database"}, "ground_state": {"method": "r²SCAN+rVV10", "program": "dft", "energy_above_hull_meV_per_atom": 494, "band_gap_eV": 2.1, "magnetic_order": "none"}, "notes_on_the_results": {"notes": ["Spin–orbit coupling doesn't change the gap in r²SCAN on this structure, and so is taken not to change HSE06's."]}, "run_times": {"this_property": ["HSE06 single point with band energies (36 atoms, 24 k-points, bands at 8 k-points): 19 s on 16 vCPUs (AMD EPYC).", "r²SCAN single point (36 atoms, 24 k-points): 18 s on 4 vCPUs (Intel Xeon).", "r²SCAN single point (36 atoms, 96 k-points): 7 s on 16 vCPUs (AMD EPYC).", "r²SCAN single point with band energies, 2 runs (36 atoms, 24 k-points): 7 s (bands at 70 k-points) and 7 s (bands at 60 k-points) on 16 vCPUs (AMD EPYC).", "r²SCAN+SOC single point with band energies (36 atoms, 24 k-points, with a search for the band edges over many further k-points): 15 s on 16 vCPUs (AMD EPYC).", "Together these used 16 vCPU-minutes.", "Of these, the runs added for a study of the band edges with spin–orbit coupling (methods run: r²SCAN, r²SCAN+SOC) used 11 vCPU-minutes.", "A calculation may also rest on runs that weren't added for it."]}}